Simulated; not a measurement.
{"formula": "V6O7F5", "space_group": "P1", "property": "band gap", "method": {"name": "HSE06, without phonons or spin–orbit coupling", "program": "dft", "known_error": "In our tests on seven magnetic oxides of Ti or V, HSE06's gap was 0.9 to 2.2 eV wider than the measured one."}, "notes": ["The least direct gap is taken within one spin.", "HSE06 can hold up moments and open a false gap in a compound that is really a metal, as many with one d electron or a mixed valence are.", "Coordinates of k are in the reciprocal axes of the conventional cell.", "The remaining notes are on the crystal's structure and ground state.", "r²SCAN+U can choose the wrong magnetic order, or give one to a crystal that really has none."], "values": {"band_gap_eV": 1.07, "gap_type": "indirect", "valence_top_at": "zone-boundary point k = (0, 0.5, 0)", "conduction_bottom_at": "Γ", "least_direct_gap_eV": 1.15, "least_direct_gap_at": "Γ", "sizes_of_the_largest_moments_within_atomic_spheres_μB": {"V": 1.54}}, "structure": {"cell": {"a": 4.582, "b": 5.511, "c": 7.658, "alpha": 86.21, "beta": 89.74, "gamma": 89.89}, "sites": [["V", "1a", 0, 0, 0], ["V", "1a", 0.0015, 0.3113, 0.6355], ["V", "1a", 0.0153, 0.6463, 0.3348], ["V", "1a", 0.5121, 0.1497, 0.3182], ["V", "1a", 0.5413, 0.4665, 0.9768], ["V", "1a", 0.5705, 0.8226, 0.6617], ["O", "1a", 0.2262, 0.3584, 0.4113], ["O", "1a", 0.3236, 0.1808, 0.0767], ["O", "1a", 0.7217, 0.1139, 0.5456], ["O", "1a", 0.7361, 0.7808, 0.8938], ["O", "1a", 0.8171, 0.6191, 0.5505], ["O", "1a", 0.8323, 0.9431, 0.2186], ["O", "1a", 0.8343, 0.2766, 0.8796], ["F", "1a", 0.2236, 0.0108, 0.7511], ["F", "1a", 0.2327, 0.682, 0.0945], ["F", "1a", 0.3205, 0.8529, 0.4347], ["F", "1a", 0.3249, 0.5174, 0.749], ["F", "1a", 0.7284, 0.443, 0.2138]], "relaxed_in": "r²SCAN+U (U = 1 eV on V)", "starting_structure": "a calculated one from the Materials Project"}, "ground_state": {"method": "r²SCAN+U", "program": "dft", "energy_above_hull_meV_per_atom": 30, "band_gap_eV": 0.06, "magnetic_order": "ferromagnetic"}, "notes_on_the_results": {"notes": ["Both edges belong to the majority spin."]}, "run_times": {"this_property": ["HSE06 single point with band energies, 2 runs (18 atoms, 40 k-points, spin-polarised): 71 s (bands at 7 k-points) and 2.3 min (bands at 6 k-points) on 16 vCPUs."]}}